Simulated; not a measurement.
{"formula": "Cs4IrH6", "space_group": "R-3c", "property": "relaxed structure and formation energy", "method": {"name": "r²SCAN+rVV10", "program": "dft"}, "notes": ["The values with spin–orbit coupling rest on a further run, with no atom moved. All the others leave it out.", "The hull is built from a list of measured and predicted phases of these elements, in the same method. Most of those were relaxed by a learned potential and then loosely by DFT, which in a few left the potential's cell as it was.", "In our tests the cohesive energies of 22 transition metals missed by 0.4 eV per atom on average, and a compound carries its elements' errors in proportion.", "The states at the Fermi level are averaged over about 0.1 eV.", "The formation energy leaves out zero-point energy, which matters with so much hydrogen.", "A label such as Cs1 counts that element's sites, in the structure's order.", "The formation energy is relative to bcc Cs, fcc Ir and H₂ molecules.", "Our list of phases has no other structure of this formula, so none was compared."], "values": {"formation_energy_eV_per_atom": -0.36, "energy_above_hull_meV_per_atom": 60, "cohesive_energy_eV_per_atom": 2.61, "band_gap_eV": 0.0, "states_at_fermi_level_per_eV_per_atom": 0.2, "unenhanced_sommerfeld_coefficient_mJ_per_K2_per_mol_of_atoms": 0.46, "density_g_per_cm3": 4.01, "volume_Å3_per_atom": 27.48, "magnetic_order": "none", "formation_energy_with_spin_orbit_eV_per_atom": -0.361, "band_gap_with_spin_orbit_eV": 0.0, "states_at_fermi_level_with_spin_orbit_per_eV_per_atom": 0.19, "dimensions_of_bonding": 3, "is_polar": false, "nearest_neighbours_Å": {"Ir–H": 1.69, "Cs–H": 3.06}, "neighbours": {"Cs1": "6 H at 3.08 Å", "Cs2": "6 H (2 at 3.06, 2 at 3.08 and 2 at 3.10 Å)", "Ir": "6 H at 1.69 Å [IrH₆ octahedron]", "H": "1 Ir at 1.69 Å and 4 Cs (1 at 3.06, 2 at 3.08 and 1 at 3.10 Å)"}, "shortest_distances_of_other_pairs_Å": {"Cs–Ir": 3.73}, "lowest_mixture_of_other_formulas": [{"formula": "Cs3IrH6", "space_group": "Fm-3m", "share_of_atoms": 0.909, "formation_energy_eV_per_atom": -0.463, "structure_is_from": "OQMD"}, {"formula": "Cs", "share_of_atoms": 0.091}], "energy_above_that_mixture_meV_per_atom": 60}, "structure": {"cell": {"a": 11.852, "c": 14.909}, "sites": [["Cs", "6a", 0, 0, 0.25], ["Cs", "18e", 0.433, 0, 0.25], ["Ir", "6b", 0, 0, 0], ["H", "36f", 0.0373, 0.1305, 0.4346]], "relaxed_in": "r²SCAN+rVV10", "before_relaxation": {"source": "a calculated one from the Alexandria database", "space_group": "R-3c", "cell": {"a": 11.894, "c": 15.055}, "sites": [["Cs", "6a", 0, 0, 0.25], ["Cs", "18e", 0.4261, 0, 0.25], ["Ir", "6b", 0, 0, 0], ["H", "36f", 0.0345, 0.1304, 0.4345]]}}, "notes_on_the_results": {"notes": ["DFT reaches this structure both by itself and after a learned potential has taken the relaxation's first steps. No distortion of lower symmetry was looked for, except any that an order of spins or orbitals brings, so the crystal may be unstable against one.", "The relaxed crystal is itself among the listed phases, one from Alexandria.", "No moments survive from a start with parallel spins.", "Its Fermi level lies about 1.1 eV above a gap of about 1.0 eV, with 2 electrons between them for every 22 atoms."], "on_the_method": {"known_error": "On compounds with a large volume per atom in our tests, it missed measured formation enthalpies by 0.06 eV per atom and volumes by 1.7% on average. Its competing phases and elements may have used any of our builds. Put on one zero, their energies agreed within 0.13 meV per atom in nine of ten, but about one magnetic run in fifty ended in another state."}}, "run_times": {"relaxation_and_ground_state": ["The learned potential PET-MAD, first guess at the structure, which DFT may not use (22 atoms): 13 s on 4 vCPUs (AMD EPYC).", "r²SCAN+rVV10 single point, 4 runs (22 atoms): from 7 s to 31 s (both of those: 3×3×3 k-mesh, spin-polarised) on 16 vCPUs, summing to 64 s.", "r²SCAN+rVV10 single point (22 atoms, 54 k-points, light settings): 7 s on 4 vCPUs (AMD EPYC).", "r²SCAN+rVV10 relaxation, 2 runs (22 atoms): 7 s (32 k-points, 4 steps) and 24 s (80 k-points, 7 steps) on 16 vCPUs.", "r²SCAN+rVV10 single point with band energies (22 atoms, 108 k-points, bands at 69 k-points): 22 s on 16 vCPUs (Intel Xeon).", "r²SCAN+rVV10 single point with density of states (22 atoms, 32 k-points, 256-point k-mesh for the density of states): 14 s on 16 vCPUs (Intel Xeon).", "r²SCAN+rVV10+SOC single point with density of states (22 atoms, 32 k-points, 256-point k-mesh for the density of states): 41 s on 16 vCPUs (Intel Xeon).", "Together these used 47 vCPU-minutes."]}}